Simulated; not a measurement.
{"step": "CH2N* → CH2* + N*", "face": "ε-TaN(10-11)", "about": "Part of a network of reactions for the thermal atomic layer deposition of TaN on itself. The slab was cut from the crystal at rev-vdW-DF2's lattice (a = 5.210, c = 2.913 Å), and is 9.2 Å thick, with its lowest 58% of atoms held and N outermost. In rev-vdW-DF2 it had the lowest surface energy of 12 endings with the film's own formula, of 4 low-index faces that aren't polar, each in its smallest cell. In rev-vdW-DF2's tests of this slab with Cl, CO and an adatom, a finer k-mesh than the energies' moved an energy of adsorption by up to 0.02 eV (0.7%), a wider cell (where the site was the same) by 0.006 eV (0.3%), and more held layers by 0.03 eV (1.1%), where the percentages are of those energies' mean size. Vibrations are taken on a rigid slab, so by the reduced mass the stretch of a bond to one of its N, other than H's, can be a quarter or more too low. The film is taken to be this form of the crystal, though it may grow in another, or be amorphous.", "method": "Plane-wave PAW DFT in our DFT code. rev-vdW-DF2 made the structures and vibrations, from starts that learned potentials proposed, and r²SCAN+rVV10, optB88-vdW and RPBE are single points on those structures. optB88-vdW is close kin to rev-vdW-DF2, so their agreement shows little, and RPBE has no dispersion, so it binds large fragments too weakly. A star marks what is adsorbed. Each fragment is alone in its cell on a clean face, where a film that grows is crowded and rough. Energies are electronic, with no zero-point energy unless they say so. The slab is Ta48N48, with its lowest 56 atoms held, in a cell of 1.12 nm² by 25 Å, with a dipole correction. Its k-mesh is 2×2 shifted for structures and 3×3 shifted for energies, which are extrapolated from a Gaussian smearing of 0.2 eV. Each energy had a search for lower electronic states. rev-vdW-DF2's also tested for a magnet, and the other methods have spin only where it found one. Wavenumbers are with the slab held still, so by the reduced mass the stretch of a bond to one of its atoms is too low, by up to about half where that atom is much the lighter. Reactants and products are each at their lowest found, and apart, from runs that aren't among those timed here. Atoms count as bonded within 1.22 times the sum of their covalent radii plus 0.1 Å, and hollows of different stacking aren't told apart.", "search": "The learned potential PET-MAD began 18 scans and 40 guesses with the bonds half made, and refined the lowest, which it also tried at 24 other places. Another learned potential climbed from 32 copies of the lowest tops. DFT tried 4 of the lowest paths, and a lower one may exist. Moves between sites and conformers are taken to be faster than the step. One calculator jumped between all these structures, which is the likely cause of any warning on its trajectory's energy.", "known_errors": ["Against 15 barriers of small molecules on Ru, Rh, Ir and NiAl, derived from measurements (three are those of functionals that match molecular beams, one of them RPBE), the mean absolute error was 0.41 eV (46% of the mean size) in rev-vdW-DF2, 0.50 (55%) in r²SCAN+rVV10, 0.35 (39%) in optB88-vdW and 0.16 (18%) in RPBE. On average rev-vdW-DF2 put the 7 from the gas 0.56 eV (77%) too low, the 5 splittings on the surface 0.29 eV (31%) too low and the 3 recombinations 0.28 eV (22%) too high. In rev-vdW-DF2, 29 differences between them of over 0.2 eV (0.87 on average) were 58% off, and 86% had the right sign. So rev-vdW-DF2 missed our pass mark (0.2 eV and 25%, with differences under 50% off and 85% right in sign). RPBE met it. Trends between faces are barely tested. No measured case had a halogen, a precursor or a large ligand, or was on Mo or a silicide.", "A random 162 steps were searched again on PET-MAD alone, about three times as hard and from another seed. In rev-vdW-DF2 its top was over 0.1 eV lower (about 14% of a typical barrier) in 24, and that much higher in 11. Only 10 of the lower ones were converged saddles that lead to the products, and those were at most 0.5 eV lower.", "As a test of the program alone, VASP made r²SCAN+rVV10 single points on the same structures for 1099 steps of smaller fragments without spin. Its barriers differed from our DFT code's by a mean 0.004 eV (0.6% of their mean size), and by at most 0.03."], "outcome": "The top is a saddle that was converged on DFT's forces, with a negative curvature along its mode. DFT relaxations from its two sides gave the structures before and after it. Those could stop at 0.05 eV/Å, so either may be a shelf and no true minimum.", "top_above_the_reactants_eV": {"rev-vdW-DF2": 1.61, "r²SCAN+rVV10": 1.69, "optB88-vdW": 1.5, "RPBE": 1.46, "range": "0.23 eV, 15% of their mean size (0.19 eV without RPBE)"}, "reaction_energy_eV": {"rev-vdW-DF2": -0.35, "r²SCAN+rVV10": -0.34, "optB88-vdW": -0.48, "RPBE": -0.59, "range": "0.25 eV, 57% of their mean size (0.14 eV without RPBE)", "signs": "agree"}, "rates": {"about": "By transition-state theory, at kT/h over the highest in free energy of the top and the two sides, with no tunnelling, diffusion or count of equivalent paths. Where two fragments meet, a constant is per site, and is to be multiplied by both coverages. The adsorbate's atoms vibrate harmonically on a rigid slab, with imaginary modes and those under 50 cm⁻¹ raised to that, which understates the entropy of what is loosely bound.", "°C": [200, 300, 400], "forward": {"rev-vdW-DF2_zero_point_change_to_the_top_eV": -0.07, "rev-vdW-DF2_prefactor_over_the_top_at_300_°C_per_s": "1.3e+13", "log10_rate_constant_per_s": {"rev-vdW-DF2": [-3.3, -0.4, 1.7], "r²SCAN+rVV10": [-4.2, -1.1, 1.1], "optB88-vdW": [-2.2, 0.6, 2.5], "RPBE": [-1.7, 0.9, 2.8], "range": [2.5, 2.0, 1.7], "range_without_RPBE": [2.0, 1.7, 1.4]}}, "backward": {"rev-vdW-DF2_zero_point_change_to_the_top_eV": 0.03, "rev-vdW-DF2_prefactor_over_the_top_at_300_°C_per_s": "3.7e+12", "log10_rate_constant_per_s": {"rev-vdW-DF2": [-8.7, -5.0, -2.4], "r²SCAN+rVV10": [-9.4, -5.6, -2.9], "optB88-vdW": [-8.9, -5.1, -2.5], "RPBE": [-9.6, -5.8, -3.0], "range": [0.9, 0.8, 0.6], "range_without_RPBE": [0.7, 0.6, 0.5]}}}, "in_rev-vdW-DF2": {"apart": {"CH2N*": "C to 2 Ta; H to 1 Ta; N to 3 Ta", "CH2*": "C to 3 Ta; H to 1 Ta", "N*": "N to 3 Ta"}, "along_the_path": {"before": {"eV_against_the_top_on_the_structures_mesh": -1.22, "parting_C1–N4_Å": 1.42, "bonded": "C to 2 Ta; N to 2 Ta"}, "top": {"eV_against_the_top_on_the_structures_mesh": 0.0, "parting_C1–N4_Å": 2.22, "bonded": "C to 2 Ta; N to 2 Ta"}, "after": {"eV_against_the_top_on_the_structures_mesh": -0.3, "parting_C1–N4_Å": 2.76, "bonded": "C to 2 Ta; N to 3 Ta"}}, "at_the_top": {"bonds_to_the_slab_Å": {"C1–Ta(s)": [2.23, 2.35], "N4–Ta(s)": [1.91, 1.97]}, "own_bonds_Å": {"C1–H2": 1.11, "C1–H3": 1.1}, "bader_charge_e": -1.67, "bader_charges_e": {"C1": -0.59, "H2": 0.03, "H3": 0.04, "N4": -1.14}, "work_function_eV": {"clean": 4.28, "with_it": 4.47}, "d_band_centre_of_the_bonded_atoms_when_clean_eV": 0.94, "largest_move_of_a_slab_atom_Å": 0.22, "wavenumbers_cm-1": "318i 220 306 457 519 540 674 712 823 1311 2903 2982", "structure_Å": "C1 0.00 0.00 0.97; H2 -0.51 0.71 1.66; H3 0.48 -0.79 1.57; N4 2.15 0.04 0.45; Ta(s) -1.01 -0.96 -0.77; Ta(s) 1.21 1.46 -0.42; Ta(s) 2.54 -1.05 -1.15"}}, "run_times": ["a search for a fragment's poses with the learned potential PET-MAD (100 atoms): 189 s on 16 vCPUs (AMD EPYC).", "a search for a step's saddles with the learned potential PET-MAD (100 atoms): 1,663 s on 16 vCPUs (Intel Xeon).", "rev-vdW-DF2 search for a saddle and its ends in our DFT code, with the learned potential PET-MAD choosing the steps, 2 runs (100 atoms): 804 to 4,549 s each on 16 vCPUs (AMD EPYC, Intel Xeon).", "rev-vdW-DF2 relaxation of a slab in our DFT code (96 atoms): 72 s on 16 vCPUs (AMD EPYC).", "rev-vdW-DF2 single point on a slab in our DFT code, with a search for lower electronic states, 3 runs (96 to 100 atoms): 51 to 1,028 s each on 16 vCPUs (Intel Xeon).", "r²SCAN+rVV10 single point on a slab in our DFT code, with a search for lower electronic states, 2 runs (96 to 100 atoms): 299 to 514 s each on 16 vCPUs (AMD EPYC, Intel Xeon).", "optB88-vdW single point on a slab in our DFT code, with a search for lower electronic states, 2 runs (96 to 100 atoms): 78 to 85 s each on 16 vCPUs (AMD EPYC).", "RPBE single point on a slab in our DFT code, with a search for lower electronic states, 2 runs (96 to 100 atoms): 147 to 153 s each on 16 vCPUs (Intel Xeon).", "searches for saddles and their ends with a learned potential, and not DFT (100 atoms): 22 s on one shared H100.", "rev-vdW-DF2 force constants of an adsorbate by finite differences in our DFT code (100 atoms): 622 s on 16 vCPUs (AMD EPYC)."]}